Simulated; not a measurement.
{"material": "amorphous Si₆₁Al₃₉ oxynitride with 17% N", "nominal_atomic_percent": {"Al": 14.64, "N": 10.62, "O": 51.84, "Si": 22.9}, "how_its_cells_were_made": "The learned potential PET-MAD-S 1.6 cooled 6 melts of about 100 atoms (starting temperature 3800 to 4400 K) at 83 to 97 K/ps, with its pressure corrected to DFT's, to 45% of their starting temperature, and then to 300 K in a few ps. VASP, in r²SCAN+rVV10 without spin, then relaxed each glass's atoms and volume at 0 K. Springs kept the hot anions from pairing. So fast a quench leaves more disorder than a real glass has, and the composition may really crystallise or unmix.", "cell": "Number 6 of 6. One cell's values scatter about the glass's.", "atoms_in_the_cell": {"Al": 15, "N": 11, "O": 52, "Si": 23}, "structure": {"method": "A learned potential's quench, last relaxed in r²SCAN+rVV10 by our DFT code.", "cubic_cell_side_angstrom": 10.736, "positions_angstrom": {"Al": [[9.47, 7.42, 9.94], [9.3, 10.36, 6.06], [0.51, 9.09, 8.11], [0.25, 4.14, 5.61], [5.36, 4.56, 4.08], [4.03, 0.34, 1.0], [9.2, 0.39, 2.89], [3.15, 0.45, 5.22], [5.93, 1.52, 3.87], [2.03, 0.54, 9.64], [1.56, 5.81, 9.98], [9.27, 7.2, 6.83], [8.63, 2.49, 1.19], [4.79, 5.69, 1.64], [1.25, 2.04, 1.68]], "N": [[4.8, 4.39, 0.42], [0.44, 7.09, 10.57], [1.69, 4.47, 4.54], [9.33, 8.59, 5.68], [9.84, 2.2, 8.8], [3.23, 6.05, 9.27], [1.42, 8.98, 1.86], [3.28, 7.91, 3.81], [1.16, 4.11, 9.49], [6.13, 8.22, 3.23], [1.76, 1.71, 8.26]], "O": [[8.84, 0.67, 0.98], [3.41, 6.73, 6.46], [3.84, 5.01, 3.0], [0.26, 0.77, 2.52], [7.91, 10.26, 9.41], [5.16, 1.58, 0.89], [1.9, 10.28, 4.28], [4.79, 9.79, 2.0], [7.1, 1.92, 8.74], [9.31, 9.39, 3.03], [9.9, 5.58, 6.19], [8.02, 0.29, 6.94], [6.27, 5.61, 2.66], [5.59, 3.06, 2.9], [2.1, 4.08, 6.93], [8.12, 3.52, 6.93], [3.24, 10.4, 6.8], [10.09, 3.23, 0.66], [10.72, 10.65, 7.25], [8.23, 4.33, 9.27], [7.06, 0.27, 3.04], [4.41, 3.9, 5.38], [7.89, 6.78, 9.85], [7.17, 9.38, 0.98], [1.84, 3.59, 1.95], [7.11, 2.27, 4.9], [1.7, 6.19, 2.3], [10.73, 2.53, 6.32], [9.79, 8.03, 8.3], [7.18, 3.19, 0.77], [3.46, 10.64, 10.22], [2.53, 2.04, 5.33], [5.68, 10.51, 7.94], [5.35, 6.45, 4.77], [2.59, 0.79, 2.0], [1.08, 1.64, 10.71], [8.43, 7.01, 3.72], [3.84, 3.46, 8.83], [7.86, 6.11, 7.28], [4.2, 8.42, 8.35], [9.61, 8.98, 0.22], [9.35, 0.82, 4.72], [8.85, 2.22, 2.89], [7.21, 5.16, 4.87], [5.02, 8.75, 5.92], [0.34, 7.61, 3.93], [5.8, 5.35, 8.77], [9.32, 3.79, 4.8], [1.65, 7.84, 7.9], [0.96, 9.75, 9.77], [4.28, 7.3, 1.34], [4.65, 0.56, 4.38]], "Si": [[9.53, 8.17, 4.06], [0.62, 8.69, 0.34], [1.69, 7.64, 3.05], [8.64, 2.32, 4.51], [8.35, 10.08, 0.18], [7.37, 5.66, 8.83], [2.28, 3.34, 8.39], [4.54, 9.58, 7.26], [0.22, 1.59, 7.57], [7.12, 0.37, 8.23], [0.12, 2.88, 10.03], [4.45, 4.81, 9.53], [8.37, 4.79, 5.95], [6.48, 9.64, 2.42], [2.85, 3.59, 5.5], [6.81, 6.68, 3.8], [1.55, 10.48, 2.76], [4.5, 8.23, 2.62], [8.31, 2.95, 8.43], [3.15, 7.23, 8.02], [4.2, 7.49, 5.28], [2.21, 4.77, 2.98], [5.65, 3.07, 1.19]]}}, "density": {"method": "The volume that VASP's r²SCAN+rVV10 gave after the learned potential's quench.", "known_error": "It was 4% from the measured density (root mean square) in 45 oxide glasses and dense films.", "g_per_cm3": 2.73}, "thermal_conductivity": {"method": "Calculated by the harmonic theory of Allen and Feldman, in r²SCAN+rVV10 without spin, by our plane-wave PAW DFT code. That relaxed the cell's atoms again at its volume, to 0.003 eV/Å, and found its force constants by perturbation theory, at 500 eV and Γ. They were interpolated to 4×4×4 wavevectors, with the long-ranged forces of the Born charges. A mode's diffusivity sums its couplings to the others by the heat flux, and we gave that sum's delta function a Gaussian's standard deviation of 1.6 meV, which is four spacings of the lower half of the modes. The modes have Bose–Einstein statistics, and the structure is frozen at every temperature. Anharmonicity, the long free paths of sound waves, any electrons' heat and a film's interfaces are left out.", "known_error": "It usually reads low, and it failed its check on films. For about 55 bulk oxide glasses at room temperature, it gave a median 0.8 of the measured value, and 0.65 to 1.1 for eight in ten. About a quarter of those were measured as diffusivities, which we multiplied by our own heat capacities. For 19 oxide and nitride films the median was 0.8 too, but that range was 0.5 to 1.6, and it predicted the changes between one laboratory's films no better than assuming none. In–Zn and In–Ga–Zn oxides read 0.45 to 0.75, and no oxide of Hf or Zr could be checked. Other temperatures are nearly unchecked, and the cold values can be much lower still, as Si₃N₄'s was at 100 K.", "at_300_k_w_per_m_k": 1.08, "along_x_y_and_z_at_300_k_w_per_m_k": [1.06, 1.22, 0.977], "by_temperature_w_per_m_k": {"100 K": 0.464, "150 K": 0.695, "200 K": 0.865, "250 K": 0.99, "300 K": 1.08, "400 K": 1.21, "500 K": 1.29, "600 K": 1.34}}, "dielectric_response": {"method": "Perturbation theory in r²SCAN+rVV10 by our DFT code, on a shifted 2×2×2 mesh, with the ions' part from the harmonic modes at Γ. One soft mode can dominate that part in a cell.", "known_error": "These weren't themselves checked against measurements. In 356 oxide cells both constants were a median 2% above those of a method in VASP, whose static constant erred by about 25% against measured oxides. That one was 1.6 to 1.8 times too high for five of nine films with much La or Zr, and only 0.4 to 0.6 of the four highest measured constants, those of Nb₂O₅, SrTa₂O₆, LaLuO₃ and a bismuth borate.", "electronic_dielectric_constant": 2.71, "static_dielectric_constant": 6.75, "mean_born_charges_e": {"Al": 2.72, "N": -2.07, "O": -1.77, "Si": 3.21}}, "run_times": ["r²SCAN+rVV10 relaxation, perturbation theory with a field and Allen–Feldman sums in our DFT code (101 atoms): 393 s on 16 vCPUs (AMD EPYC)."]}